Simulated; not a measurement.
{"formula": "CrUSe4", "space_group": "P2/m", "property": "refractive index and optical absorption", "method": {"name": "r²SCAN+rVV10 by independent particles, moved to HSE06's gap, without excitons, local fields, phonons or spin–orbit coupling", "program": "dft", "known_error": "We have no test on magnets, and in our tests on 54 other crystals with direct gaps over 1.2 eV, it missed the refractive index measured below the gap by 3% on average."}, "notes": ["Spin–orbit coupling, which is left out, splits a partly filled f shell, and may change the gap and this spectrum markedly.", "HSE06 can open a false gap in a magnetic chalcogenide, pnictide or intermetallic compound of V, Cr, Fe, Co or Ni that is really a metal, or make a real gap far too wide: in one of our tests three times the measured one.", "The onsets share the error of HSE06's gap. We have no test on such magnets, and in our tests on four magnetic dioxides of actinides HSE06 missed the measured gap by 0.3 eV on average.", "The remaining notes are on the crystal's structure and ground state.", "A partly filled 5f shell has several states in r²SCAN, and a calculation can end in one that is up to 0.1 eV per atom above the lowest, with another gap and another ranking of the magnetic orders.", "The ground state's moments on uranium are the spins alone, without the orbital moments that spin–orbit coupling brings. The real moments on uranium, and their order, may be quite different, or they may vanish.", "r²SCAN puts the filled 5f levels of uranium too high and the empty ones too low, so the real gap may be much wider than r²SCAN's.", "With spin–orbit coupling a gap in r²SCAN+rVV10 is usually too narrow, so it needn't be nearer the real one than the gap without.", "r²SCAN+rVV10 can choose the wrong magnetic order, or give one to a crystal that really has none."], "caution": "The crystal's structure or ground state is in some doubt; see the notes after the results.", "structure": {"cell": {"a": 6.4, "b": 3.898, "c": 6.141, "beta": 90.47}, "sites": [["Cr", "1a", 0, 0, 0], ["U", "1e", 0.5, 0.5, 0], ["Se", "2m", 0.3124, 0, 0.744], ["Se", "2n", 0.1446, 0.5, 0.236]], "relaxed_in": "r²SCAN+rVV10", "starting_structure": "a calculated one from the Alexandria database"}, "values": {"refractive_index_at_long_wavelengths": 3.04, "electronic_permittivity": 9.25, "refractive_index_at_589_nm": 3.72, "refractive_index_at_589_nm_by_polarisation": {"nearly perpendicular to the ab plane": 3.12, "at 10° from a": 3.88, "along b": 4.1}, "birefringence_at_long_wavelengths": 0.543, "birefringence_at_589_nm": 0.984, "abbe_number": null, "onset_of_direct_absorption_at_1_per_μm_eV": 1.7, "onset_above_band_gap_eV": 0.41, "onset_of_direct_absorption_at_10_per_μm_eV": 2.09, "direct_absorption_at_589_nm_per_μm": 11, "efficiency_of_an_ideal_solar_cell_0.5_μm_thick_by_direct_absorption_percent": 21.6}, "ground_state": {"method": "r²SCAN+rVV10", "program": "dft", "energy_above_hull_meV_per_atom": 50, "magnetic_order": "antiferromagnetic", "kind_of_order_is_decided_in_this_method": false}, "notes_on_the_results": {"notes": ["Every transition is moved up by 0.61 eV, which makes the least direct gap 1.43 eV, as in HSE06. The band gap in HSE06 is 1.29 eV, and without phonons nothing is absorbed between the two.", "The transition across r²SCAN+rVV10's least direct gap is forbidden or nearly so: its Kane energy 2|p|²/m is under 0.01 eV. The first transition at that point whose mean Kane energy is 1 eV or more lies 3.02 eV higher.", "Some polarisation reaches 1 per μm at 1.68 eV, and at 1.90 eV all of them do, a spread of 0.22 eV. The first polarisation lies along a and the last along c, 88° apart.", "Up to 8 eV, the mean ε₂, smoothed by 0.1 eV, has a peak of 13 at 3.4 eV.", "Light of 589 nm lies above the direct gap, so the index there is the real part of a complex one, which we haven't tested and which can change fast with the wavelength. The mean index doesn't rise from 656 nm to 486, where it is 3.73 and 3.60, so it has no Abbe number.", "Sunlight (AM1.5G) offers 36.0 mA/cm² above the band gap of 1.29 eV, of which a film 500 nm thick on a mirror, with no reflection at its front, absorbs 23.8 by direct transitions. With only the radiative loss of a perfect absorber with that gap, a film's efficiency would be 21.6%.", "In a magnet one shift for all transitions is crude, and those within an ion's own shell, which colour many such crystals, are missing. Local fields would lower the index and the absorption most for light polarised perpendicular to its layers. In our tests on four layered semiconductors, that index less the one within the layers was 0.2 to 0.6 too high, so a large birefringence may be half the real one, and a small one many times too small or of the wrong sign. With uranium, spin–orbit coupling could lower the edge by anything from almost nothing to about 1.2 eV, and no value from this spectrum is corrected for that. If p, d or f levels of uranium form a band edge, spin–orbit coupling mixes them, which can brighten a weak or forbidden transition, though not one that parity forbids, and can shrink the spread between polarisations. r²SCAN+rVV10 misplaces the f levels of uranium, so the transitions from or to them are unreliable.", "The remaining notes are on the crystal's structure and ground state.", "The magnetic order is undecided, since the lowest states are too close to rank with confidence.", "The gap depends on the order: in r²SCAN+rVV10 and on the same k-points, another state, with a net moment of 4.0 μB per formula unit, has a gap that is 0.08 eV narrower."]}, "run_times": {"this_property": ["HSE06 single point with band energies, 2 runs (12 atoms, 30 k-points, bands at 8 k-points, spin-polarised): 5.6 to 52 min each on 16 vCPUs.", "PBEsol+U single point, 9 runs (12 atoms, 8 k-points, spin-polarised): 10 s to 2.6 min each on 4 vCPUs, summing to 5.6 min.", "PBEsol+U search for the lowest filling of the orbitals (12 atoms, 8 k-points, spin-polarised, light settings): 80 s on 4 vCPUs (Intel Xeon 6975P-C).", "r²SCAN+rVV10 single point with independent-particle optics, 2 runs (12 atoms, 120 k-points, spin-polarised): 47 s (1 k-point for the optics, 53 empty bands) and 30 min (90 empty bands, k·p interpolation between the k-points) on 16 vCPUs (AMD EPYC).", "Together these used 24 vCPU-hours."]}}